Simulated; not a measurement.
{"formula": "Ca3GeN", "space_group": "Pm-3m", "property": "Raman spectrum", "method": {"name": "harmonic modes at Γ, from force constants by displacements in r²SCAN", "program": "The DFT code, with our own scripts for the modes and their symmetries", "known_error": "In our tests on 8 metals, half of 23 measured Raman lines were met within 2.1%, but three were 13 to 15% off."}, "notes": ["Scattering by magnons is left out.", "The k-points can move a metal's low modes far: in our tests a denser mesh raised one by half in one metal, and made a large imaginary one real in another."], "caution": "The crystal's structure or ground state is in some doubt; see the notes after the results.", "structure": {"cell": {"a": 4.792}, "sites": [["Ca", "3c", 0, 0.5, 0.5], ["Ge", "1a", 0, 0, 0], ["N", "1b", 0.5, 0.5, 0.5]], "relaxed_in": "r²SCAN", "starting_structure": "a measured one from the Crystallography Open Database"}, "values": {"lines_allowed_by_symmetry": 0, "strongest_line_cm-1": null, "strongest_line_percent_of_area": null, "strongest_line_efficiency_1e-9_per_cm_per_sr": 0, "total_efficiency_1e-9_per_cm_per_sr": 0, "lines": [], "optical_modes_by_where_symmetry_allows_them": {"infrared": "3T1u", "neither Raman nor infrared": "T2u"}}, "ground_state": {"method": "r²SCAN", "program": "dft", "energy_above_hull_meV_per_atom": 0, "magnetic_order": "ferromagnetic", "kind_of_order_is_decided_in_this_method": false}, "notes_on_the_results": {"notes": ["There is no first-order Raman line. Weaker scattering by pairs of phonons isn't calculated.", "A separate calculation of its harmonic spectrum, by frozen waves, found no imaginary mode at its own wavevectors.", "The remaining notes are on the crystal's structure and ground state.", "The magnetic order is undecided, since the lowest states are too close to rank with confidence. DFT often gives a metal weak moments that the real one lacks, so this one's may not be real."]}, "run_times": {"this_property": ["r²SCAN finite-difference Γ-point phonons with their ground state (5 atoms, 864 k-points, spin-polarised): 36 s on 16 vCPUs (AMD EPYC)."]}}